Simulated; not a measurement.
{"formula": "RhZn2In", "space_group": "I-4m2", "property": "relaxed structure and formation energy", "method": {"name": "r²SCAN", "program": "dft", "known_error": "On alloys and other crystals with few anions or none in our tests, it missed measured formation enthalpies by 0.05 eV per atom and volumes by 1.5% on average. Its competing phases and elements may have used any of our builds. Put on one zero, their energies agreed within 0.13 meV per atom in nine of ten, but about one magnetic run in fifty ended in another state."}, "notes": ["A learned potential took the relaxation's first steps, and DFT finished it. No distortion of lower symmetry was looked for, except any that an order of spins or orbitals brings, so the crystal may be unstable against one.", "The hull is built from a list of measured and predicted phases of these elements, in the same method. Most of those were relaxed by a learned potential and then loosely by DFT, which in a few left the potential's cell as it was.", "In our tests the cohesive energies of 22 transition metals missed by 0.4 eV per atom on average, and a compound carries its elements' errors in proportion.", "The states at the Fermi level are averaged over about 0.1 eV.", "A label such as Zn1 counts that element's sites, in the structure's order.", "The formation energy is relative to fcc Rh, hcp Zn and tetragonal In.", "Our list of phases has no other structure of this formula, so none was compared."], "values": {"formation_energy_eV_per_atom": -0.295, "energy_above_hull_meV_per_atom": 94, "cohesive_energy_eV_per_atom": 2.99, "band_gap_eV": 0.0, "states_at_fermi_level_per_eV_per_atom": 0.28, "unenhanced_sommerfeld_coefficient_mJ_per_K2_per_mol_of_atoms": 0.67, "density_g_per_cm3": 9.45, "volume_Å3_per_atom": 15.32, "magnetic_order": "none", "dimensions_of_bonding": 3, "is_polar": false, "nearest_neighbours_Å": {"Rh–Zn": 2.73, "Zn–In": 2.73}, "neighbours": {"Rh": "8 Zn (4 at 2.73 and 4 at 2.82 Å) and 4 In at 2.82 Å [cuboctahedron]", "Zn1": "4 Rh at 2.73 Å, 4 Zn at 2.82 Å and 4 In at 2.82 Å [cuboctahedron]", "Zn2": "4 In at 2.73 Å, 4 Rh at 2.82 Å and 4 Zn at 2.82 Å [cuboctahedron]", "In": "8 Zn (4 at 2.73 and 4 at 2.82 Å) and 4 Rh at 2.82 Å [cuboctahedron]"}, "shortest_distances_of_other_pairs_Å": {"Rh–Rh": 3.86, "In–In": 3.86}, "lowest_mixture_of_other_formulas": [{"formula": "RhZn3", "space_group": "I4/mmm", "share_of_atoms": 0.6, "formation_energy_eV_per_atom": -0.386, "structure_is_from": "Alexandria"}, {"formula": "Rh2ZnIn5", "space_group": "P4_2/m", "share_of_atoms": 0.4, "formation_energy_eV_per_atom": -0.394, "structure_is_by_analogy": true}], "energy_above_that_mixture_meV_per_atom": 94}, "structure": {"cell": {"a": 3.859, "c": 8.228}, "sites": [["Rh", "2a", 0, 0, 0], ["Zn", "2b", 0, 0, 0.5], ["Zn", "2c", 0, 0.5, 0.25], ["In", "2d", 0, 0.5, 0.75]], "relaxed_in": "r²SCAN", "before_relaxation": {"source": "a calculated one from the Alexandria database", "space_group": "I-4m2", "cell": {"a": 3.908, "c": 8.314}, "sites": [["Rh", "2a", 0, 0, 0], ["Zn", "2b", 0, 0, 0.5], ["Zn", "2c", 0, 0.5, 0.25], ["In", "2d", 0, 0.5, 0.75]]}}, "notes_on_the_results": {"notes": ["No lower state came from starting with parallel spins."]}, "run_times": {"relaxation_and_ground_state": ["The learned potential PET-MAD, first guess at the structure, which DFT may not use (4 atoms): 14 s on 4 vCPUs (AMD EPYC).", "r²SCAN single point, 4 runs (4 atoms): from 4 s (147 k-points, spin-polarised) to 6 s (600 k-points, spin-polarised, light settings) on 4 vCPUs (AMD EPYC), summing to 20 s.", "r²SCAN relaxation (4 atoms, 600 k-points, 4 steps): 7 s on 4 vCPUs (AMD EPYC).", "r²SCAN relaxation (4 atoms, 3,456 k-points, 5 steps): 11 s on 16 vCPUs (AMD EPYC).", "r²SCAN single point with band energies (4 atoms, 800 k-points, bands at 301 k-points): 10 s on 4 vCPUs (AMD EPYC).", "Together these used 6.3 vCPU-minutes."]}}